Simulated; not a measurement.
{"formula": "Ca2MnGaO5", "space_group": "Ima2", "property": "plasma frequency and Fermi velocity", "method": {"name": "r²SCAN+U (U = 1.7 eV on Mn)", "program": "The DFT code and BoltzTraP2 26.3.1", "known_error": "In our tests on 28 metals, its plasma frequencies missed the measured ones by 13% in the median and were mostly too high, most of all in the magnets Fe and FeSn, at 1.7 and 2.6 times the measured."}, "notes": ["BoltzTraP2 interpolated the bands from 454 irreducible k-points. The sums over the Fermi surface are at 300 K, without spin–orbit coupling. The plasma frequency is Drude's, unscreened. All electrons are taken to have one mean free path λ, which isn't calculated. Correlations that make electrons heavier are left out.", "These figures depend on the U, and this method can leave a real Mott insulator metallic.", "These are the figures of the magnetic order that is given, and can change much with that order.", "The remaining notes are on the crystal's structure and ground state.", "r²SCAN+U can choose the wrong magnetic order, or give one to a crystal that really has none."], "caution": "The crystal's structure or ground state is in some doubt; see the notes after the results.", "values": {"plasma_frequency_eV": 1.51, "rms_fermi_velocity_1e5_m_per_s": 4.18, "resistivity_times_mean_free_path_1e-16_ohm_m2": 98.0, "lowest_plasma_frequency_eV": 1.36, "highest_plasma_frequency_eV": 1.68, "resistivity_times_mean_free_path_along_best_axis_1e-16_ohm_m2": 89.4, "resistivity_times_mean_free_path_along_worst_axis_1e-16_ohm_m2": 115, "spin_polarisation_of_current_percent": 100}, "structure": {"cell": {"a": 14.937, "b": 5.555, "c": 5.318}, "sites": [["Ca", "8c", 0.1091, 0.0272, 0], ["Mn", "4a", 0, 0, 0.4882], ["Ga", "4b", 0.25, 0.5678, 0.031], ["O", "4b", 0.25, 0.6228, 0.3836], ["O", "8c", 0.0134, 0.7459, 0.2398], ["O", "8c", 0.1438, 0.0719, 0.4512]], "relaxed_in": "r²SCAN+U (U = 1.7 eV on Mn)", "starting_structure": "a calculated one from the Materials Project"}, "ground_state": {"method": "r²SCAN+U", "program": "dft", "energy_above_hull_meV_per_atom": 0, "magnetic_order": "ferromagnetic", "kind_of_order_is_decided_in_this_method": false}, "notes_on_the_results": {"notes": ["The plasma frequency is 1.68 eV along b, 1.49 along c and 1.36 along a, with a root mean square of 1.51.", "The resistivity times λ is 89.4 × 10⁻¹⁶ Ω m² along a, 93.1 along b and 115 along c, with a harmonic mean of 98.0.", "The mean plasma frequency is 1.51 eV for the majority spin and 0.00 eV for the minority spin, which add in squares. In these sums the two spins have 0.06 and 0.00 states per eV and atom. With one relaxation time, the current's spin polarisation is 100%, in favour of the majority spin.", "The remaining notes are on the crystal's structure and ground state.", "The gap depends on the magnetic order: on the k-points of the final runs in r²SCAN+U, an order with opposed spins at +12.6 meV per Mn has a gap of about 1.3 eV, where the given order has none.", "The crystal comes out as a metal with its U, which suits insulators: a U favours moments, and an order of charges or orbitals that would open a gap can be missed."]}, "run_times": {"this_property": ["r²SCAN+U single point with band energies, 5 runs (18 atoms, 480 k-points, spin-polarised): from 53 s (bands at 77 k-points) to 2.0 min (bands at 320 k-points) on 16 vCPUs (AMD EPYC), summing to 7.5 min.", "BoltzTraP2, band interpolation and Boltzmann transport, 3 runs (18 atoms, 3 bands): from 3 s (77 irreducible k-points) to 4 s (454 irreducible k-points) on 4 vCPUs (AMD EPYC), summing to 10 s.", "Together these used 2.0 vCPU-hours."]}}